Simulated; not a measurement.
{"subject": "A step of wet etching: the Zn–O bond of Zn(OH)(H₂O)₂–OIn(OH)₂(H₂O), attacked in water by H₂O₂, keeping its O–O bond, with 3 further water molecules", "context": "The cluster is a free molecule that stands for one site of an oxide of In, Ga, Zn or Sn, such as IGZO or ITO, with no lattice to hold it. A metal starts with at most four neighbours here, fewer than it has in many solids, and so may react far more easily than its film. Its levels include its uptake of water, which is taken to be fast, so they aren't like for like with a nonmetal's. It can take up only the case's own few waters, which it shares with any second metal, so it may still have too few. The etchant is met in peroxide baths. Clusters and etchants are crossed systematically, so this needn't be a workable etch, and one step's rate isn't a film's etch rate.", "cluster_smiles": "[OH][In]([OH])(<-[OH2])[O:2][Zn:1]([OH])(<-[OH2])<-[OH2]", "etchant_smiles": "[OH:3]O", "numbered_atoms": "1 is the centre, 2 leaves it, and 3 or an atom like it attacks. Protons on N, O, S and halogens are free to move, so the names are of the starting forms.", "total_charge": 0, "method": {"search": "A learned potential (OrbMol-v2), with a correction for the solvent that we fitted to DFT, searched at random for the complexes, intermediates and saddles, with protons passing directly or by way of the other molecules. It kept only paths on which the named etchant breaks the named bond, though a water may bind the centre too, and which leave the cluster's other bonds whole. So an attack by another of the molecules, on another bond or on a capping group may be faster. It also left out structures with a further bridge to a metal, which can be much lower. Most of that search ran on a quicker network that we taught to copy the potential, which then refined the lowest. A second search tried more of the waters on each metal, and other ways of sharing them and their protons, at the minima and saddles of the likelier paths, and a third did so again at those that then seemed to decide the barrier. DFT converged those that seemed clearly lower, and ωB97M-V chose among them. B3LYP-D4 binds each of a metal's ligands about 10 kJ/mol more weakly than ωB97M-V. That, and its liking for H₃O⁺, were then allowed for in choosing those forms, the paths and the side wells. All structures are closed shells, so no path by way of radicals, or of the solid's own electrons and holes, was searched.", "structures_and_vibrations": "B3LYP-D4 in PySCF, in a C-PCM continuum of water with SMD's radii (but at least 2 Å for metals), then converged the lowest candidates, followed each saddle downhill to both its ends by relaxations in short steps, and gave the vibrations, by differences of its forces. Its basis is def2-SVP on H to F, and def2-TZVP on heavier atoms without the main groups' f functions, with diffuse functions on N, chalcogens and halogens. Every structure, vibration and energy here is from DFT or beyond. ", "energies": "Final energies are single points by PySCF, in the def2-TZVPD basis with density fitting, in SMD's continuum of water at 25 °C, with SMD18's radii for Br and I and at least 2 Å for each metal. Elements past Kr have def2's scalar-relativistic core potentials, and there is no other relativity, no spin–orbit coupling and no counterpoise correction. The second continuum is C-PCM, with 1.2 times the van der Waals radii (1.32 Å for H, and at least 2.4 Å for metals) and no surface tensions. The values in a vacuum are on the same structures. There most ions with two or more negative charges don't bind their last electrons, which only the basis holds in. CCSD(T) is a composite estimate of its basis limit in a vacuum, with ωB97M-V's solvation energy added: Hartree–Fock in quadruple zeta, MP2's correlation extrapolated from triple and quadruple zeta (both by PySCF), and Psi4's DLPNO-CCSD(T) less its local MP2 in triple zeta, with its normal cut-offs, but for a tight one on pairs and looser ones on triples. The bases are jun-cc-pV(n+d)Z for H, B to F and Al to Cl, cc-pwCVnZ for the d block, and aug-cc-pwCVnZ less its highest diffuse shell for the heavier p block, with core potentials from Cu on. The d block's outer cores and the heavier p block's d shells are correlated, and other cores are frozen. On 14 small reactions of ours, the local approximation was 0.014 eV (0.6% of their mean size) from canonical CCSD(T) on average, and at most 0.04 eV (3%), and bound every complex a little too weakly.", "charges_and_bond_orders": "Charges, Wiberg's bond orders (both in intrinsic atomic orbitals) and frontier levels are ωB97M-V's in SMD. Atoms are numbered by their lines in that point's own structure, and angles are in degrees.", "free_energies": "A free energy adds to each method's energy the zero-point and thermal terms of a rigid rotor and harmonic oscillator, with Grimme's free-rotor entropy for soft modes, at 1 mol/L. Each state is the lowest arrangement that was found for it, with no symmetry number or entropy of conformers, so values are for one bond. Changes of conformer and of hydrogen bonds, the moves of protons away from an intermediate's centre or within the reactants' and products' complexes, and a metal's uptake of water are all taken to be fast.", "barriers_and_rates": "The barrier is the largest rise in free energy along the path, from the separate reactants, their complex, or any intermediate that is reached before that rise's top. B3LYP-D4, with estimated thermal terms, judges which minima off the path are so reached. But where such a minimum seemed deep enough to raise the barrier, and its way in lay within about 30 kJ/mol of that top, ωB97M-V at 25 °C settles it for all methods. Every method's barrier is along the path that is lowest by ωB97M-V, which needn't be its own lowest. Rates are Eyring's, with no tunnelling or recrossing. The continuum is that of pure water at 25 °C at every temperature, which is a rough stand-in for a hot or concentrated bath, and its own entropy is counted in the energy. Bringing molecules together costs a gas's entropy here, so a barrier from the separate reactants probably grows too fast with temperature, by roughly 15 kJ/mol in 100 K, and these rates give no reliable activation energy."}, "known_errors": "These calculations missed their check against measurements, in every method. On 31 measured rates of molecules in water, ωB97M-V's barriers are 13 kJ/mol (17%) off on average, which is over a hundredfold in rate. It orders 49 of 53 clearly different pairs of molecules' rates rightly, but its differences are about as far off as the measured ones are large. Against 19 etch rates of Si, Ge and their compounds, each taken as one site's barrier, it's 27 kJ/mol (30%) off, and orders only 16 of 21 clear pairs rightly, so it doesn't predict selectivities. Its 22 activation energies are 30 kJ/mol (51%) too low on average. No molecule tested an oxidation, fluoride's attack on Si, or any bond of Si or Ge but Si–O, and nothing tested HfO₂, ZrO₂, a low-k film or any III–V compound but AlN. For metals, ωB97M-V's barriers are 15 kJ/mol (29%) too low on average for eight exchanges on dissolved Al and Ga. Against nine etch rates of metals' oxides they are 44 (54%) too low, and order only 8 of 14 clear pairs rightly. In our own tests, three new searches in place of the one, with an earlier and less thorough way of following them up, moved 102 barriers by 4 kJ/mol (6%) on average, 13 of them by over 10, and by at most 26. Converging and vibrating the structures again in a triple-zeta basis on every atom moved 21 smaller cases' barriers by 1.2 kJ/mol (1.4%) on average, and by at most 4. The forces leave out the grid's response. Adding it, on a finer grid, moved 34 structures' free energies by 0.3 kJ/mol on average (0.4% of a typical barrier), and by at most 3.", "separate_reactants": {"about": "The zero of every level is the cluster alone at 1 mol/L, and the etchant together with its waters at 1 mol/L, each in the continuum. The cluster's form has OH(In) and OH(In)(Zn) in place of the named form's O(In)(Zn) and OH₂(In), since none was found that is clearly lower by ωB97M-V. Its metal has taken up no more water there, so the other levels include any that it then binds.", "cluster": {"centre": "Zn2", "centre's_charge": 1.56, "centre's_neighbours": [{"atoms": "Zn2–O5", "group": "OH(In), which leaves", "length_ang": 1.995, "bond_order": 0.16, "charge": -1.03, "hydrogen_bonds_accepted": 0}, {"atoms": "Zn2–O1", "group": "OH", "length_ang": 1.892, "bond_order": 0.28, "charge": -1.2, "hydrogen_bonds_accepted": 0, "angle_from_the_leaving_atom": 127}, {"atoms": "Zn2–O3", "group": "OH₂", "length_ang": 2.065, "bond_order": 0.12, "charge": -0.85, "hydrogen_bonds_accepted": 0, "angle_from_the_leaving_atom": 99}, {"atoms": "Zn2–O4", "group": "OH₂", "length_ang": 2.064, "bond_order": 0.12, "charge": -0.85, "hydrogen_bonds_accepted": 0, "angle_from_the_leaving_atom": 97}], "highest_filled_eV": -10.295, "lowest_empty_eV": 0.027}, "etchant_with_its_waters": {"molecules": "H₂O₂ + 3 H₂O", "highest_filled_eV": -10.452}}, "mechanism": "binding first: the metal takes a new group, beside its waters or in place of one, and the bond breaks afterwards", "lowest_path_found": [{"point": "the reactants' complex", "molecules": "InZnH₁₅O₁₀ + H₂O₂", "free_energy_at_25_C_kJ_per_mol": {"ωB97M-V": -15.1, "PBE0-D3(BJ)": -2.0, "r²SCAN-D4": -27.3, "LC-ωPBE-D3(BJ)": -4.3, "ωB97M-V in C-PCM": -26.1}, "energy_without_thermal_terms_by_ωB97M-V_kJ_per_mol": -79.6, "centre": "Zn6", "centre's_charge": 1.55, "centre's_neighbours": [{"atoms": "Zn6–O5", "group": "OH(In), which leaves", "length_ang": 2.0, "bond_order": 0.16, "charge": -1.02, "hydrogen_bonds_accepted": 0}, {"atoms": "Zn6–O7", "group": "OH₂", "length_ang": 2.19, "bond_order": 0.09, "charge": -0.85, "hydrogen_bonds_accepted": 0, "angle_from_the_leaving_atom": 86}, {"atoms": "Zn6–O8", "group": "OH", "length_ang": 1.923, "bond_order": 0.25, "charge": -1.21, "hydrogen_bonds_accepted": 0, "angle_from_the_leaving_atom": 130}, {"atoms": "Zn6–O13", "group": "OH₂", "length_ang": 2.097, "bond_order": 0.12, "charge": -0.85, "hydrogen_bonds_accepted": 0, "angle_from_the_leaving_atom": 111}, {"atoms": "Zn6–O14", "group": "OH₂", "length_ang": 2.277, "bond_order": 0.08, "charge": -0.82, "hydrogen_bonds_accepted": 0, "angle_from_the_leaving_atom": 88}], "imaginary_modes_counted_as_real_per_cm": ["50i"]}, {"point": "saddle 1", "what": "Between the two ends of its descents, Zn6–O10 forms.", "unstable_mode_per_cm": "54i", "that_mode_mostly_changes": ["Zn6–O10"], "free_energy_at_25_C_kJ_per_mol": {"ωB97M-V": -0.3, "PBE0-D3(BJ)": 8.6, "r²SCAN-D4": -14.1, "LC-ωPBE-D3(BJ)": 8.8, "ωB97M-V in C-PCM": -15.4}, "energy_without_thermal_terms_by_ωB97M-V_kJ_per_mol": -67.7, "centre": "Zn6", "centre's_charge": 1.56, "centre's_neighbours": [{"atoms": "Zn6–O5", "group": "OH(In), which leaves", "length_ang": 2.067, "bond_order": 0.13, "charge": -1.0, "hydrogen_bonds_accepted": 0}, {"atoms": "Zn6–O7", "group": "OH₂", "length_ang": 2.122, "bond_order": 0.12, "charge": -0.83, "hydrogen_bonds_accepted": 0, "angle_from_the_leaving_atom": 87}, {"atoms": "Zn6–O8", "group": "OH₂", "length_ang": 2.101, "bond_order": 0.12, "charge": -0.85, "hydrogen_bonds_accepted": 0, "angle_from_the_leaving_atom": 105}, {"atoms": "Zn6–O9", "group": "OH", "length_ang": 2.01, "bond_order": 0.17, "charge": -0.98, "hydrogen_bonds_accepted": 2, "angle_from_the_leaving_atom": 91}, {"atoms": "Zn6–O10", "group": "OH(O)", "length_ang": 2.56, "bond_order": 0.04, "charge": -0.45, "hydrogen_bonds_accepted": 0, "angle_from_the_leaving_atom": 76}, {"atoms": "Zn6–O13", "group": "OH₂", "length_ang": 2.175, "bond_order": 0.1, "charge": -0.8, "hydrogen_bonds_accepted": 0, "angle_from_the_leaving_atom": 159}]}, {"point": "intermediate 1", "what": "an intermediate with the bond whole, and a new group other than water on the metal", "molecules": "InZnH₁₅O₁₁ + H₂O", "free_energy_at_25_C_kJ_per_mol": {"ωB97M-V": -9.8, "PBE0-D3(BJ)": 0.5, "r²SCAN-D4": -23.7, "LC-ωPBE-D3(BJ)": 1.0, "ωB97M-V in C-PCM": -22.7}, "energy_without_thermal_terms_by_ωB97M-V_kJ_per_mol": -71.5, "centre": "Zn6", "centre's_charge": 1.56, "centre's_neighbours": [{"atoms": "Zn6–O5", "group": "OH(In), which leaves", "length_ang": 2.058, "bond_order": 0.13, "charge": -1.01, "hydrogen_bonds_accepted": 0}, {"atoms": "Zn6–O7", "group": "OH", "length_ang": 2.012, "bond_order": 0.18, "charge": -1.0, "hydrogen_bonds_accepted": 2, "angle_from_the_leaving_atom": 96}, {"atoms": "Zn6–O8", "group": "OH₂", "length_ang": 2.223, "bond_order": 0.09, "charge": -0.8, "hydrogen_bonds_accepted": 0, "angle_from_the_leaving_atom": 171}, {"atoms": "Zn6–O9", "group": "OH₂", "length_ang": 2.11, "bond_order": 0.12, "charge": -0.85, "hydrogen_bonds_accepted": 0, "angle_from_the_leaving_atom": 88}, {"atoms": "Zn6–O10", "group": "OH(O)", "length_ang": 2.317, "bond_order": 0.07, "charge": -0.49, "hydrogen_bonds_accepted": 0, "angle_from_the_leaving_atom": 101}, {"atoms": "Zn6–O13", "group": "OH₂", "length_ang": 2.19, "bond_order": 0.09, "charge": -0.8, "hydrogen_bonds_accepted": 0, "angle_from_the_leaving_atom": 91}]}, {"point": "saddle 2", "what": "Between the two ends of its descents, H19 moves from O10 to O4.", "unstable_mode_per_cm": "695i", "that_mode_mostly_changes": ["O4–H19", "O10–H19"], "free_energy_at_25_C_kJ_per_mol": {"ωB97M-V": -4.7, "PBE0-D3(BJ)": 6.7, "r²SCAN-D4": -25.6, "LC-ωPBE-D3(BJ)": 8.0, "ωB97M-V in C-PCM": -18.7}, "energy_without_thermal_terms_by_ωB97M-V_kJ_per_mol": -70.5, "centre": "Zn6", "centre's_charge": 1.56, "centre's_neighbours": [{"atoms": "Zn6–O5", "group": "OH(In), which leaves", "length_ang": 2.052, "bond_order": 0.14, "charge": -1.02, "hydrogen_bonds_accepted": 0}, {"atoms": "Zn6–O7", "group": "OH₂", "length_ang": 2.156, "bond_order": 0.1, "charge": -0.83, "hydrogen_bonds_accepted": 0, "angle_from_the_leaving_atom": 98}, {"atoms": "Zn6–O8", "group": "OH₂", "length_ang": 2.177, "bond_order": 0.1, "charge": -0.82, "hydrogen_bonds_accepted": 0, "angle_from_the_leaving_atom": 92}, {"atoms": "Zn6–O10", "group": "OH(O)", "length_ang": 2.143, "bond_order": 0.11, "charge": -0.57, "hydrogen_bonds_accepted": 0, "angle_from_the_leaving_atom": 93}, {"atoms": "Zn6–O13", "group": "OH₂", "length_ang": 2.177, "bond_order": 0.1, "charge": -0.8, "hydrogen_bonds_accepted": 0, "angle_from_the_leaving_atom": 174}, {"atoms": "Zn6–O14", "group": "OH₂", "length_ang": 2.148, "bond_order": 0.11, "charge": -0.83, "hydrogen_bonds_accepted": 0, "angle_from_the_leaving_atom": 88}], "other_changing_bonds": [{"atoms": "O4–H19", "length_ang": 1.23, "bond_order": 0.41}, {"atoms": "O10–H19", "length_ang": 1.197, "bond_order": 0.44}]}, {"point": "intermediate 2", "what": "an intermediate with the bond whole, and a new group other than water on the metal", "molecules": "InZnH₁₃O₁₀ + 2 H₂O", "free_energy_at_25_C_kJ_per_mol": {"ωB97M-V": -7.1, "PBE0-D3(BJ)": 0.7, "r²SCAN-D4": -22.7, "LC-ωPBE-D3(BJ)": 0.9, "ωB97M-V in C-PCM": -17.8}, "energy_without_thermal_terms_by_ωB97M-V_kJ_per_mol": -78.5, "centre": "Zn6", "centre's_charge": 1.55, "centre's_neighbours": [{"atoms": "Zn6–O5", "group": "OH(In), which leaves", "length_ang": 1.981, "bond_order": 0.16, "charge": -1.03, "hydrogen_bonds_accepted": 0}, {"atoms": "Zn6–O7", "group": "OH₂", "length_ang": 2.09, "bond_order": 0.12, "charge": -0.8, "hydrogen_bonds_accepted": 0, "angle_from_the_leaving_atom": 104}, {"atoms": "Zn6–O9", "group": "OH", "length_ang": 1.932, "bond_order": 0.23, "charge": -1.1, "hydrogen_bonds_accepted": 1, "angle_from_the_leaving_atom": 111}, {"atoms": "Zn6–O10", "group": "O(O)", "length_ang": 1.982, "bond_order": 0.18, "charge": -0.71, "hydrogen_bonds_accepted": 1, "angle_from_the_leaving_atom": 105}]}, {"point": "saddle 3", "what": "Between the two ends of its descents, Zn6–O5 breaks.", "unstable_mode_per_cm": "85i", "that_mode_mostly_changes": ["O5–Zn6"], "free_energy_at_25_C_kJ_per_mol": {"ωB97M-V": 18.6, "PBE0-D3(BJ)": 29.7, "r²SCAN-D4": 3.9, "LC-ωPBE-D3(BJ)": 29.4, "ωB97M-V in C-PCM": 6.3}, "energy_without_thermal_terms_by_ωB97M-V_kJ_per_mol": -43.9, "centre": "Zn6", "centre's_charge": 1.55, "centre's_neighbours": [{"atoms": "Zn6–O5", "group": "OH(In), which leaves", "length_ang": 2.627, "bond_order": 0.03, "charge": -0.94, "hydrogen_bonds_accepted": 1}, {"atoms": "Zn6–O7", "group": "OH₂", "length_ang": 2.15, "bond_order": 0.1, "charge": -0.81, "hydrogen_bonds_accepted": 0, "angle_from_the_leaving_atom": 158}, {"atoms": "Zn6–O8", "group": "OH₂", "length_ang": 2.081, "bond_order": 0.12, "charge": -0.85, "hydrogen_bonds_accepted": 0, "angle_from_the_leaving_atom": 63}, {"atoms": "Zn6–O9", "group": "OH", "length_ang": 1.922, "bond_order": 0.23, "charge": -1.09, "hydrogen_bonds_accepted": 1, "angle_from_the_leaving_atom": 86}, {"atoms": "Zn6–O10", "group": "O(O)", "length_ang": 1.96, "bond_order": 0.2, "charge": -0.7, "hydrogen_bonds_accepted": 1, "angle_from_the_leaving_atom": 94}]}, {"point": "the products' complex", "molecules": "InH₉O₆ + ZnH₆O₅ + H₂O", "free_energy_at_25_C_kJ_per_mol": {"ωB97M-V": 3.4, "PBE0-D3(BJ)": 7.6, "r²SCAN-D4": -15.9, "LC-ωPBE-D3(BJ)": 8.1, "ωB97M-V in C-PCM": -6.6}, "energy_without_thermal_terms_by_ωB97M-V_kJ_per_mol": -58.4, "centre": "Zn6", "centre's_charge": 1.55, "centre's_neighbours": [{"atoms": "Zn6–O5", "group": "OH(In), which leaves", "length_ang": 3.761, "bond_order": 0, "charge": -0.92, "hydrogen_bonds_accepted": 1}, {"atoms": "Zn6–O1", "group": "OH₂", "length_ang": 2.062, "bond_order": 0.12, "charge": -0.86, "hydrogen_bonds_accepted": 0}, {"atoms": "Zn6–O3", "group": "OH", "length_ang": 1.906, "bond_order": 0.26, "charge": -1.21, "hydrogen_bonds_accepted": 0}, {"atoms": "Zn6–O9", "group": "OH₂", "length_ang": 2.043, "bond_order": 0.13, "charge": -0.87, "hydrogen_bonds_accepted": 0}, {"atoms": "Zn6–O10", "group": "O(O)", "length_ang": 1.988, "bond_order": 0.18, "charge": -0.68, "hydrogen_bonds_accepted": 1}], "imaginary_modes_counted_as_real_per_cm": ["44i"]}], "barrier": {"at_25_C_kJ_per_mol": {"ωB97M-V": 33.6, "PBE0-D3(BJ)": 31.6, "r²SCAN-D4": 31.2, "LC-ωPBE-D3(BJ)": 33.8, "ωB97M-V in C-PCM": 32.5}, "range_over_the_methods_kJ_per_mol": 2.6, "that_range_as_percent_of_ωB97M-V's_barrier": 8, "by_ωB97M-V_it_runs": "from the reactants' complex to saddle 3", "its_parts_by_ωB97M-V_kJ_per_mol": {"energy_in_a_vacuum": -10.1, "the_continuum": 45.8, "zero_point_energy": -2.2, "thermal_enthalpy": -1.0, "minus_T_times_entropy": 1.1}, "the_same_rise_by_the_structures'_B3LYP-D4_kJ_per_mol": 30.3}, "rates": [{"celsius": 25, "barrier_by_ωB97M-V_kJ_per_mol": 33.6, "log10_of_the_rate_per_second_with_1_mol_per_L_of_etchant": {"ωB97M-V": 6.9, "PBE0-D3(BJ)": 7.2, "r²SCAN-D4": 7.3, "LC-ωPBE-D3(BJ)": 6.9, "ωB97M-V in C-PCM": 7.1}}, {"celsius": 80, "barrier_by_ωB97M-V_kJ_per_mol": 34.1, "log10_of_the_rate_per_second_with_1_mol_per_L_of_etchant": {"ωB97M-V": 7.8, "PBE0-D3(BJ)": 6.9, "r²SCAN-D4": 8.2, "LC-ωPBE-D3(BJ)": 6.9, "ωB97M-V in C-PCM": 8.0}}], "net_reaction": {"about": "That bond's reaction with the neutral reagent, between separate molecules in the continuum with no explicit water, each at 1 mol/L but for water, which is pure. The form of [OH][Zn](<-[OH2])(<-[OH2])[O][In]([OH])([OH])<-[OH2] that is used has OH(In) and OH(In)(Zn) in place of the named form's O(In)(Zn) and OH₂(In), since none was found that is clearly lower by ωB97M-V. Against eight measured equilibria, ωB97M-V's net reactions are 28 kJ/mol (109%) too favourable for the four in which HF replaces a borate's OH, and 6 (47%) off on average for the rest.", "smiles": "OO + [OH][Zn](<-[OH2])(<-[OH2])[O][In]([OH])([OH])<-[OH2] >> O[O][Zn]([OH])(<-[OH2])<-[OH2] + [OH][In]([OH])([OH])<-[OH2]", "free_energy_at_25_C_kJ_per_mol": {"ωB97M-V": 61.5, "PBE0-D3(BJ)": 68.3, "r²SCAN-D4": 65.6, "LC-ωPBE-D3(BJ)": 67.2, "CCSD(T)": 59.7, "ωB97M-V in C-PCM": 79.6}, "energy_without_thermal_terms_by_ωB97M-V_kJ_per_mol": 84.8}, "other_saddles_or_held_points": {"about": "These are the structures' own B3LYP-D4 energies, with no thermal terms, above the reactants' complex. None is on the paths above.", "list": [{"between": ["the reactants' complex", "intermediate 2"], "is_a_saddle": true, "energy_kJ_per_mol": 25.3, "changing_bonds_ang": ["Zn–O 2.29", "O–H 1.17", "O–H 1.14", "O–H 1.26", "O–H 1.29"]}, {"between": ["the products' complex", "intermediate 1"], "is_a_saddle": true, "energy_kJ_per_mol": 37.7, "changing_bonds_ang": ["O–Zn 2.73"]}]}, "starts_in_the_search": 10229, "series": ["Zn(OH)(H₂O)₂ bound to a metal through O, in which what changes is the group that leaves", "Zn(OH)(H₂O)₂–OIn(OH)₂(H₂O) with each etchant"], "structures_ang": {"the separate cluster": ["O -0.963 1.696 3.061", "Zn -0.475 0.694 1.532", "O 1.407 -0.132 1.733", "O -1.546 -1.022 1.121", "O -0.326 1.356 -0.344", "In 0.447 -0.054 -1.745", "O 0.834 0.687 -3.608", "O 2.078 -0.802 -0.687", "O -1.106 -1.399 -1.400", "H -1.782 2.187 2.902", "H 1.758 -0.433 0.825", "H 1.451 -0.904 2.319", "H 0.118 2.216 -0.406", "H -2.498 -0.946 1.291", "H -0.008 0.839 -4.066", "H 2.913 -0.426 -1.006", "H -1.442 -1.255 0.132", "H -0.860 -2.301 -1.656"], "the reactants' complex": ["O -1.315 -1.255 -0.035", "In 0.211 -0.377 -1.280", "O -0.358 -1.723 -3.121", "O 1.592 -1.905 -0.782", "O 1.016 1.014 0.174", "Zn -0.225 1.712 1.578", "O -1.252 2.754 -0.051", "O -0.056 3.242 2.731", "O -1.111 1.079 -2.055", "O -0.123 -2.864 1.642", "O 1.136 -2.155 1.735", "O 1.847 0.380 -2.814", "O -1.925 0.495 1.735", "O 0.680 0.205 3.025", "H -2.041 -1.634 -0.553", "H -0.236 -2.671 -2.942", "H 1.421 -2.068 0.750", "H 2.493 -1.638 -1.018", "H -1.249 2.148 -0.865", "H 0.315 2.977 3.585", "H -1.288 -1.629 -3.389", "H -0.723 1.510 -2.831", "H 1.536 0.496 3.375", "H -0.656 -2.279 1.008", "H -2.184 2.928 0.147", "H 1.956 1.345 -2.794", "H 1.628 0.168 -3.737", "H -1.943 0.036 2.589", "H -1.779 -0.235 1.035", "H 0.867 -0.648 2.551", "H 1.769 0.591 0.611"], "saddle 1": ["O -2.597 0.128 1.128", "In -1.318 1.857 0.238", "O -3.124 2.869 0.102", "O -0.175 1.849 2.015", "O -0.673 0.240 -0.996", "Zn 0.503 -1.176 -0.055", "O 2.054 -0.643 -1.402", "O 1.374 -0.164 1.567", "O -1.093 -1.943 0.895", "O -0.640 -2.454 -1.955", "O -1.698 -3.157 -1.266", "O -0.016 3.140 -0.867", "O 1.654 -3.002 0.218", "O 2.319 1.999 -1.224", "H -2.851 0.289 2.050", "H -2.969 3.712 -0.350", "H -0.736 1.631 2.774", "H 1.431 2.459 -1.058", "H 2.193 0.350 -1.347", "H 0.803 0.653 1.804", "H 2.255 0.180 1.355", "H -0.864 -2.459 1.681", "H -2.032 -0.727 1.128", "H -0.192 0.621 -1.746", "H -1.567 -2.793 -0.317", "H 0.045 4.014 -0.454", "H 2.090 -3.316 -0.591", "H -1.051 -1.592 -2.171", "H 1.094 -3.742 0.505", "H 2.914 -1.045 -1.204", "H 2.867 2.221 -0.457"], "intermediate 1": ["O -2.540 -0.031 1.843", "In -2.320 -0.153 -0.286", "O -4.141 -1.048 -0.692", "O -1.842 1.891 -0.480", "O -0.494 -1.210 -0.055", "Zn 1.092 -0.258 0.847", "O 2.109 0.102 -0.851", "O 2.768 0.539 2.072", "O -0.083 -0.144 2.596", "O 0.485 1.961 0.573", "O 1.347 2.504 -0.456", "O -1.849 -0.227 -2.587", "O 1.944 -2.189 1.432", "O 0.765 -0.368 -3.039", "H 0.104 0.650 3.119", "H -4.236 -1.179 -1.647", "H -2.430 2.420 0.079", "H 1.063 0.276 -3.697", "H 1.793 1.639 -0.761", "H 2.553 0.605 3.016", "H 2.989 1.445 1.803", "H -1.081 -0.101 2.358", "H -3.060 -0.775 2.181", "H -0.192 -1.549 -0.910", "H -0.861 -0.264 -2.768", "H -2.218 -1.025 -2.998", "H 2.890 -2.274 1.229", "H -0.450 1.981 0.138", "H 1.518 -2.922 0.959", "H 3.053 -0.101 -0.805", "H 1.326 -0.194 -2.214"], "saddle 2": ["O -1.925 -1.946 -1.803", "In -1.620 1.306 0.735", "O -3.486 2.210 0.815", "O -0.449 0.807 2.523", "O -0.399 0.812 -0.964", "Zn 1.192 -0.392 -0.488", "O 0.157 -1.789 0.788", "O 2.602 1.003 -1.384", "O -2.244 -0.772 0.583", "O 1.633 0.712 1.294", "O 1.938 2.103 0.981", "O -0.438 3.109 0.740", "O 2.931 -1.671 -0.204", "O 0.726 -1.585 -2.212", "H -2.141 -1.498 -0.934", "H -4.168 1.521 0.780", "H -0.665 -0.084 2.839", "H 1.176 -2.444 -2.209", "H 0.653 0.740 1.981", "H 2.518 1.679 -0.666", "H 2.240 1.425 -2.179", "H -0.813 -1.504 0.794", "H -0.248 -1.786 -2.146", "H -0.948 0.356 -1.618", "H 1.013 2.545 0.879", "H -0.638 3.641 1.524", "H 3.763 -1.175 -0.268", "H -2.959 -1.012 1.190", "H 2.950 -2.083 0.675", "H 0.167 -2.680 0.407", "H -2.519 -1.547 -2.457"], "intermediate 2": ["O -1.058 -2.224 1.764", "In -0.316 -0.412 0.969", "O 0.779 1.519 0.454", "O 1.713 -1.399 0.531", "O -0.743 -0.780 -1.125", "Zn -0.425 0.657 -2.451", "O -1.966 0.418 -3.843", "O 0.635 0.029 3.021", "O 1.317 0.487 -3.269", "O -0.777 2.339 -1.463", "O -2.159 2.315 -0.972", "O -1.944 0.896 1.265", "O -0.138 -2.228 4.213", "O 2.766 0.410 -1.112", "H 0.379 -0.713 3.639", "H 1.612 1.303 -0.026", "H 2.228 -0.812 -0.093", "H 3.709 0.545 -1.284", "H -1.883 0.977 -4.634", "H -0.779 -2.970 1.213", "H 0.287 0.845 3.414", "H 2.282 0.453 -2.008", "H 1.522 1.245 -3.835", "H -0.364 -1.625 -1.409", "H -2.098 1.773 -0.125", "H -2.751 0.384 1.425", "H -0.881 -2.173 4.833", "H 0.190 1.969 -0.243", "H -0.553 -2.353 3.301", "H -2.844 0.621 -3.477", "H 2.263 -1.496 1.325"], "saddle 3": ["O -2.970 0.095 -0.119", "In -1.102 1.507 -0.037", "O -2.422 2.853 0.860", "O -0.596 0.412 1.893", "O -0.231 0.005 -1.237", "Zn 1.588 -1.483 -0.064", "O 3.403 -2.616 0.147", "O 2.117 -0.620 -1.883", "O 0.246 -2.861 -0.057", "O 1.857 -0.232 1.420", "O 2.607 0.934 0.954", "O 0.754 2.537 -0.008", "O -1.874 2.398 -2.092", "O -1.834 -1.949 1.195", "H -3.708 0.454 0.399", "H -1.924 3.633 1.150", "H -1.053 -0.462 1.855", "H -1.039 -2.376 0.718", "H 3.632 -3.163 -0.623", "H 2.776 0.084 -1.770", "H 1.207 -0.172 -1.886", "H 0.593 -3.681 0.322", "H -2.276 -2.649 1.697", "H -0.894 -0.599 -1.602", "H 1.888 1.551 0.600", "H 0.690 3.330 0.545", "H -1.208 2.353 -2.799", "H 0.394 0.187 1.790", "H -2.110 3.338 -2.020", "H 4.185 -2.063 0.308", "H -2.697 -0.744 0.343"], "the products' complex": ["O 2.429 -1.585 -0.840", "In -0.600 0.851 -0.375", "O 2.262 -4.703 0.232", "O -0.411 2.551 -1.621", "O -0.828 -0.683 -1.822", "Zn 1.346 -3.033 0.153", "O -0.614 4.531 0.085", "O -1.350 -0.662 1.089", "O -0.215 -3.043 -1.165", "O 0.596 -2.108 1.744", "O 1.552 -1.152 2.296", "O 1.425 0.518 0.215", "O -0.880 2.253 1.454", "O -2.883 1.353 -0.512", "H 3.381 -1.628 -0.665", "H 2.424 -4.956 1.152", "H -0.156 2.141 2.091", "H -0.483 -2.073 -1.441", "H -1.438 5.014 -0.078", "H -0.566 -1.288 1.391", "H -1.702 -0.254 1.895", "H -1.017 -3.463 -0.819", "H -3.439 0.685 -0.077", "H -0.362 -0.449 -2.638", "H 1.557 -0.434 1.599", "H 1.943 1.336 0.207", "H -3.190 1.379 -1.433", "H 0.445 2.527 -2.075", "H -0.805 3.189 1.114", "H -0.530 3.869 -0.672", "H 2.108 -0.681 -0.482"]}, "run_times": ["search by a learned potential (OrbMol-v2) plus a model of solvation (31 atoms): 1,188 s on 32 vCPUs (AMD EPYC).", "convergence of saddles, with the descents to their ends, by B3LYP-D4 in C-PCM water, in PySCF, 12 runs (31 atoms): 609 to 4,442 s each on 16 vCPUs (AMD EPYC, Intel Xeon).", "relaxation of the lowest candidates by B3LYP-D4 in C-PCM water, in PySCF, 10 runs (31 atoms): 230 to 821 s each on 16 vCPUs (AMD EPYC, Intel Xeon).", "search by a learned potential (OrbMol-v2) plus a model of solvation, 8 runs (12 to 31 atoms): 100 to 1,446 s each on 16 vCPUs (AMD EPYC, Intel Xeon).", "vibrations by B3LYP-D4 in C-PCM water, in PySCF, 11 runs (31 atoms): 879 to 2,142 s each on 32 vCPUs (AMD EPYC, Intel Xeon).", "def2-TZVPD single points in PySCF, in four functionals in SMD water, and in ωB97M-V also in C-PCM and a vacuum, 20 runs (31 atoms): 860 to 1,259 s each on 8 vCPUs (AMD EPYC, Intel Xeon).", "relaxation of the lowest candidates by B3LYP-D4 in C-PCM water, in PySCF (18 atoms): 431 s on 8 vCPUs (AMD EPYC).", "vibrations by B3LYP-D4 in C-PCM water, in PySCF (18 atoms): 409 s on 16 vCPUs (AMD EPYC).", "relaxation of the lowest candidates by B3LYP-D4 in C-PCM water, in PySCF, 4 runs (4 to 13 atoms): 19 to 226 s each on 4 vCPUs (AMD EPYC, Intel Xeon).", "vibrations by B3LYP-D4 in C-PCM water, in PySCF, 4 runs (4 to 13 atoms): 13 to 261 s each on 4 vCPUs (AMD EPYC, Intel Xeon).", "search by a learned potential (OrbMol-v2) plus a model of solvation, 2 runs (4 to 10 atoms): 60 to 211 s each on 4 vCPUs (AMD EPYC).", "def2-TZVPD single points in PySCF, in four functionals in SMD water, and in ωB97M-V also in C-PCM and a vacuum, 5 runs (4 to 18 atoms): 22 to 536 s each on 4 vCPUs (AMD EPYC, Intel Xeon)."]}